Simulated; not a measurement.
{"fragment": "CCH2CH2CCCH2CHC", "formula": "C8H7", "covered_by": "O*, 4 in the cell, or 3.7 a nm²", "face": "Ir(211)", "about": "Part of a network of reactions for the thermal atomic layer deposition of Ir on itself. The slab was cut from the crystal at rev-vdW-DF2's lattice (a = 3.859 Å), and is 8.5 Å thick, with its lowest 50% of atoms held. It has (111) terraces three atoms wide, between (100) steps. In rev-vdW-DF2's tests of this slab with Cl, CO and an adatom, a finer k-mesh than the energies' moved an energy of adsorption by up to 0.008 eV (0.4%), a wider cell (where the site was the same) by 0.009 eV (0.5%), and more held layers by 0.02 eV (1.2%), where the percentages are of those energies' mean size.", "method": "Plane-wave PAW DFT in our DFT code. rev-vdW-DF2 made the structures and vibrations, from starts that learned potentials proposed, and r²SCAN+rVV10, optB88-vdW and RPBE are single points on those structures. optB88-vdW is close kin to rev-vdW-DF2, so their agreement shows little. RPBE has no dispersion, so it binds large fragments too weakly, to the slab and to each other. A star marks what is adsorbed. Energies are electronic, with no zero-point energy unless they say so. PET-MAD ran with D3 dispersion. The slab is Ir72, with its lowest 36 atoms held, in a cell of 1.09 nm² by 25 Å, with a dipole correction. Its k-mesh is 2×2 shifted for structures and 3×3 shifted for energies, which are extrapolated from a Gaussian smearing of 0.2 eV. Each energy had a search for lower electronic states. rev-vdW-DF2's also tested for a magnet, and the other methods have spin only where it found one. In a bond or a structure the slab's atoms are marked (s) and the layer's (l), and z is from the slab's highest atom under the layer alone. Atoms count as bonded within 1.22 times the sum of their covalent radii plus 0.1 Å, and hollows of different stacking aren't told apart. Wavenumbers are with the slab held still, so by the reduced mass the stretch of a bond to one of its atoms is too low, by up to about half where that atom is much the lighter. The layer is held still too, so the stretch of a heavy atom's bond to one of its light atoms can be several times too low. The layer's copies are spectators, and whatever the equation names is added to them. Every structure has that same count, which stay whole on the slab but are arranged anew, and its energy is taken against the layer alone, as its own search arranged it, which needn't be the lowest way. What is added can squeeze the spectators into the rest of a small cell, which can cost more than on a wide face at this coverage. Only a metal atom that is added, bare or in a complex, may bond to spectators, and not if one of its ligands is their like. Any other bond to one counts as another species, and so as another step. Whether such a layer would form, or last at a process's temperature, isn't tested here.", "the_layer_alone_in_rev-vdW-DF2": {"copies_by_their_bonds": {"O to 2 Ir": 4}}, "known_errors": ["Against 9 binding energies of H, O and small molecules on Ru, Rh and Ir, derived from measurements, the mean absolute error was 0.33 eV (29% of the mean size) in rev-vdW-DF2, 0.49 (43%) in r²SCAN+rVV10, 0.33 (29%) in optB88-vdW and 0.29 (25%) in RPBE. In rev-vdW-DF2, all of them were too strong. RPBE's error is mostly that of NH₃ and two alkanes, which it binds too weakly or not at all. In rev-vdW-DF2, 7 differences between them of over 0.2 eV (0.61 on average) were 25% off, and 100% had the right sign. So rev-vdW-DF2 missed our pass mark (0.2 eV and 25%, with differences under 50% off and 85% right in sign). Trends between faces are barely tested. No measured case had a halogen, a precursor or a large ligand, or was on Mo or a compound.", "That check is of clean faces. Among spectators only two values were checked, water's binding among O on Ru and CO's barrier to burning among O on Rh (with 0.44 of a layer, against the measured 0.5), and the mean absolute error was 0.18 eV (20% of the mean size) in rev-vdW-DF2, 0.33 (37%) in r²SCAN+rVV10, 0.18 (21%) in optB88-vdW and 0.27 (30%) in RPBE. These are too few for a pass.", "A lower arrangement may exist. A fragment that is no step's reactant has seldom had such a start.", "Of 161 random states and tops on covered faces, a search twice as long from another seed found one lower by over 0.1 eV for 29 (18%), by 1.12 eV at most, and only a higher one for 25. It found one for 1 of the 2 that had none.", "In 14 random cases with no spin in the narrower cells, VASP's r²SCAN+rVV10 gave the saddles' heights over their two ends within 0.008 eV of this program's on average (1.0% of their mean size), and 0.04 eV at worst."], "search": "The learned potential PET-MAD relaxed 68 starts, and then 32 changes to the lowest. Some were set aside, as it bonded to a spectator (15 starts); it broke up (5 starts); a spectator rose out of contact with the slab (2 starts). Another learned potential relaxed the lowest again. DFT relaxed 5 of the proposed structures.", "reaction": "8 CH4(g) → CCH2CH2CCCH2CHC* + 12.5 H2(g)", "its_energy_eV": {"covered": {"rev-vdW-DF2": 7.58, "r²SCAN+rVV10": 8.29, "optB88-vdW": 7.8, "RPBE": 10.49, "range": "2.91 eV, 34% of their mean size (0.71 eV without RPBE)", "signs": "agree"}, "clean": {"rev-vdW-DF2": 6.05, "r²SCAN+rVV10": 6.68, "optB88-vdW": 6.27, "RPBE": 8.65}}, "rise_from_the_clean_face_eV": {"rev-vdW-DF2": 1.53, "r²SCAN+rVV10": 1.61, "optB88-vdW": 1.53, "RPBE": 1.84, "range": "0.31 eV, 19% of their mean size (0.08 eV without RPBE)", "signs": "agree"}, "in_rev-vdW-DF2": {"bonded": "C to 3 Ir (×2); C to 1 Ir; C to 2 Ir (×2)", "bonded_on_the_clean_face": "C to 3 Ir; C to 1 Ir; C to 2 Ir (×3)", "bonds_to_the_slab_Å": {"C1–Ir(s)": [2.0, 2.01, 2.09], "C2–Ir(s)": [2.4], "C7–Ir(s)": [2.07, 2.13], "C8–Ir(s)": [2.04, 2.22], "C15–Ir(s)": [1.99, 2.03, 2.09]}, "own_bonds_Å": {"C1–C2": 1.4, "C2–C4": 1.53, "C4–C7": 1.5, "C7–C8": 1.38, "C8–C9": 1.5, "C9–C12": 1.58, "C12–C15": 1.51}, "bader_charge_e": -0.54, "bader_charges_e": {"C1": -0.36, "C2": -0.04, "C4": 0.09, "C7": -0.19, "C8": -0.22, "C9": 0.08, "C12": 0.05, "C15": -0.36}, "work_function_eV": {"the_layer_alone": 6.24, "with_it": 4.98}, "wavenumbers_cm-1": "112 140 156 201 260 303 321 354 386 417 422 465 491 503 559 587 670 751 786 800 857 873 923 933 1053 1073 1155 1173 1181 1215 1243 1263 1284 1361 1389 1400 1403 1543 2884 2922 2930 2944 2956 2974 3009", "to_the_nearest_spectators_Å": ["H14–O(l) 2.71", "C7–O(l) 2.92", "H3–O(l) 3.64"], "structure_Å": "C1 0.00 0.00 0.19; C2 0.69 -0.50 1.30; H3 1.14 0.25 1.97; C4 0.43 -1.82 2.03; H5 1.39 -2.23 2.39; H6 -0.15 -1.53 2.94; C7 -0.32 -2.91 1.34; C8 -1.06 -4.06 1.49; C9 -1.78 -5.07 2.35; H10 -1.22 -5.16 3.30; H11 -2.76 -4.64 2.60; C12 -1.99 -6.53 1.77; H13 -1.25 -7.21 2.23; H14 -2.99 -6.88 2.10; C15 -1.91 -6.67 0.27; Ir(s) -0.64 -0.89 -1.49; Ir(s) 1.87 -0.08 -0.74; Ir(s) -0.27 1.72 -0.80; Ir(s) -1.99 -2.65 0.05; Ir(s) 0.18 -4.30 -0.11; Ir(s) -2.72 -7.76 -1.33; Ir(s) -2.40 -5.12 -0.87; Ir(s) -0.18 -6.90 -0.78; O(l) -5.09 -8.47 1.46; O(l) -2.93 -1.61 1.43; O(l) 1.28 3.82 1.27"}, "run_times": ["a search for a fragment's layers with the learned potential PET-MAD (94 atoms): 4,144 s on 16 vCPUs (AMD EPYC).", "anneals by molecular dynamics, and relaxations with a learned potential, and not DFT (76 atoms): 67 s on one shared H100.", "relaxations with a learned potential, and not DFT, 2 runs (76 to 91 atoms): 1 s each on one shared H100.", "rev-vdW-DF2 relaxation of a slab in our DFT code, 10 runs (76 to 91 atoms): 75 to 442 s each on 16 vCPUs (AMD EPYC, Intel Xeon).", "rev-vdW-DF2 single point on a slab in our DFT code, with a search for lower electronic states, 3 runs (76 to 91 atoms): 44 to 401 s each on 16 vCPUs (AMD EPYC, Intel Xeon).", "a search for a fragment's poses with the learned potential PET-MAD (87 atoms): 621 s on 16 vCPUs (AMD EPYC).", "a search for a fragment's poses among spectators with the learned potential PET-MAD (91 atoms): 546 s on 16 vCPUs (AMD EPYC).", "r²SCAN+rVV10 single point on a slab in our DFT code, with a search for lower electronic states, 2 runs (76 to 91 atoms): 210 to 818 s each on 16 vCPUs (AMD EPYC, Intel Xeon).", "optB88-vdW single point on a slab in our DFT code, with a search for lower electronic states, 2 runs (76 to 91 atoms): 52 to 167 s each on 16 vCPUs (AMD EPYC, Intel Xeon).", "RPBE single point on a slab in our DFT code, with a search for lower electronic states, 2 runs (76 to 91 atoms): 50 to 211 s each on 16 vCPUs (AMD EPYC).", "rev-vdW-DF2 force constants of an adsorbate by finite differences in our DFT code, 3 runs (91 atoms): 558 to 841 s each on 16 vCPUs (AMD EPYC)."]}